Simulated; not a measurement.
{"formula": "Cu2MgSiSe3S", "space_group": "Cm", "property": "point defect", "of": {"defect": "F on S's site"}, "method": {"name": "HSE06 supercell at one k-point, with the atoms held where r²SCAN left them after a search in PBEsol, and corrected for its size", "program": "VASP 6.6.1, with our DFT code for the band gap and the permittivities, and pydefect 0.10.1 for the correction", "known_error": "Twenty donors' levels were 0.13 eV from measured ones on average, but the eight deeper than 0.1 eV were 0.3 off and the worst 1.2."}, "notes": ["Charges from +1 to −3 were calculated, in a supercell of 48 atoms whose images lie 10.3 Å apart. There, at one mean-value k-point, away from Γ, VASP relaxed 19 defect structures with PBEsol, and then, with r²SCAN, the best at each charge that the defect held. A relaxation stops, often at its first step in the second functional, once it is predicted to gain under 4 meV more in the first or 8 meV in the second, and that gain is counted. One that runs out of steps may have up to 50 meV left. The size correction (after Kumagai and Oba) uses a static permittivity of 8.8 to 9.1 by axis.", "Only the nearest neighbours are listed, so longer bonds may be left out.", "The remaining notes are on the crystal's structure and ground state.", "r²SCAN puts Cu's and Ag's filled d levels too high, so such a compound's gap is typically 0.6 to 1.1 eV too narrow, and can close."], "structure": {"cell": {"a": 7.922, "b": 7.937, "c": 6.629, "beta": 126.18}, "sites": [["Cu", "4b", 0, 0.2359, 0], ["Mg", "2a", 0.4812, 0, 0.4739], ["Si", "2a", 0.9988, 0, 0.4828], ["Se", "2a", 0.6395, 0, 0.2252], ["Se", "4b", 0.1235, 0.2298, 0.7423], ["S", "2a", 0.0955, 0, 0.2384]], "relaxed_in": "r²SCAN", "starting_structure": "a calculated one from the Open Quantum Materials Database"}, "values": {"host_band_gap_eV": 2.22, "stable_charges": [1, -1], "transition_levels": [{"charges": "+1/-1", "above_valence_band_eV": 1.41, "below_conduction_band_eV": 0.8}]}, "ground_state": {"method": "r²SCAN", "program": "our DFT code", "energy_above_hull_meV_per_atom": 20, "magnetic_order": "none"}, "notes_on_the_results": {"notes": ["VASP then ran HSE06 on four of the defect's structures and on the perfect cell, with the atoms held. Those are the states that were stable in r²SCAN or might become so, and the hybrid hasn't tested any other charge. The valence-band top is the perfect cell's highest level, moved by r²SCAN's step from its k-point to the true top, and the gap of 2.2 eV is HSE06's by our DFT code.", "As the Fermi level rises through the gap, the defect's charge goes from +1 to −1. (+1/−1) lies 1.41 eV above the valence-band top and 0.80 eV below the conduction-band bottom. It takes more than one electron at once (negative U), and there the charge 0 lies 0.61 eV higher.", "Counting from the valence-band top, the study from r²SCAN's energies, in the same gap, has (+1/−1) at 1.31 eV.", "At a charge of +1, it has 1 Si at 1.72 Å and 1 Mg at 2.09 Å, where S had 1 Si at 2.16 Å, 2 Cu at 2.27 Å and 1 Mg at 2.48 Å (of which 2 Cu are now 3.56 to 3.59 Å away), and lies 0.8 Å off the site, and 2 Cu atoms have moved 0.8 Å away from the defect's site. At a charge of −1, it has 1 Mg at 1.83 Å and 1 Cu at 2.16 Å, where S had 1 Si at 2.16 Å, 2 Cu at 2.27 Å and 1 Mg at 2.48 Å (of which 1 Cu is now 2.68 Å away and 1 Si is now 3.02 Å away), and lies 1.1 Å off the site, and one Cu atom has moved 1.1 Å off its site."]}, "run_times": {"this_property": ["Our DFT code, r²SCAN single point (8 atoms, 60 k-points): 13 s on 4 vCPUs (AMD EPYC).", "Our DFT code, HSE06 single point with band energies (8 atoms, 100 k-points, bands at 3 k-points): 94 s on 16 vCPUs (AMD EPYC).", "Our DFT code, r²SCAN single point with band energies (8 atoms, 5×5×5 k-mesh, bands at 4 k-points): 16 s on 4 vCPUs (AMD EPYC).", "Our DFT code, r²SCAN DFPT Γ-point phonons, permittivity and Born charges with their ground state (8 atoms, 128 k-points, further k-points of its own for the field's response): 67 s on 16 vCPUs (AMD EPYC).", "pydefect, finite-size charge corrections, 25 runs: 2 to 4 s each on 4 vCPUs, summing to 60 s.", "Its runs, timed or not, include those on the perfect crystal, and the semilocal search for the defect's structures."]}}